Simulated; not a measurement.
{"formula": "Ba2Pd(PO4)2", "space_group": "C2/m", "property": "relaxed structure and formation energy", "method": {"name": "r²SCAN", "program": "dft", "known_error": "On oxides and halides in our tests, it missed measured formation enthalpies by 0.07 eV per atom and volumes by 1% on average. Its competing phases and elements may have used any of our builds. Put on one zero, their energies agreed within 0.13 meV per atom in nine of ten, but about one magnetic run in fifty ended in another state."}, "notes": ["A learned potential took the relaxation's first steps, and DFT finished it. No distortion of lower symmetry was looked for, except any that an order of spins or orbitals brings, so the crystal may be unstable against one.", "The hull is built from a list of measured and predicted phases of these elements, in the same method. Most of those were relaxed by a learned potential and then loosely by DFT, which in a few left the potential's cell as it was.", "In our tests the cohesive energies of 22 transition metals missed by 0.4 eV per atom on average, and a compound carries its elements' errors in proportion.", "A label such as O1 counts that element's sites, in the structure's order.", "The formation energy is relative to bcc Ba, fcc Pd (ferromagnetic in r²SCAN, unlike the real metal; the moments lower that metal by about 10 meV per Pd atom), black P (measured enthalpies usually start from red P or else from white P, which lies higher) and O₂ molecules.", "Our list of phases has no other structure of this formula, so none was compared.", "In our tests on compounds of Rh, Ir, Pd, Pt or Au with oxygen or a halogen, the gap in r²SCAN was typically 30 to 50% narrower than HSE06's, which may itself be too wide."], "values": {"formation_energy_eV_per_atom": -2.638, "energy_above_hull_meV_per_atom": 6, "cohesive_energy_eV_per_atom": 5.54, "band_gap_eV": 1.93, "gap_is_direct": true, "least_direct_gap_eV": 1.93, "density_g_per_cm3": 4.46, "volume_Å3_per_atom": 16.35, "magnetic_order": "none", "dimensions_of_bonding": 3, "is_polar": false, "nearest_neighbours_Å": {"P–O": 1.51, "Pd–O": 2.02, "Ba–O": 2.63}, "neighbours": {"Ba": "9 O at 2.63 to 2.98 Å", "Pd": "4 O at 2.02 Å [PdO₄ square, angles 84 to 96°]", "P": "4 O (1 at 1.51, 1 at 1.54 and 2 at 1.57 Å)", "O1": "1 P at 1.54 Å and 3 Ba (2 at 2.81 and 1 at 2.98 Å)", "O2": "1 P at 1.51 Å and 2 Ba at 2.63 and 2.74 Å", "O3": "1 P at 1.57 Å, 1 Pd at 2.02 Å (P–O–Pd 126°) and 2 Ba at 2.88 and 2.90 Å"}, "lowest_mixture_of_other_formulas": [{"formula": "Ba2P2O7", "space_group": "Pnma", "share_of_atoms": 0.846, "formation_energy_eV_per_atom": -3.018, "structure_is_from": "the Materials Project"}, {"formula": "PdO", "space_group": "P4_2/mmc", "share_of_atoms": 0.154, "formation_energy_eV_per_atom": -0.586, "structure_is_from": "the Materials Project"}], "energy_above_that_mixture_meV_per_atom": 6}, "structure": {"cell": {"a": 12.248, "b": 5.196, "c": 6.909, "beta": 104.83}, "sites": [["Ba", "4i", 0.3283, 0, 0.2867], ["Pd", "2a", 0, 0, 0], ["P", "4i", 0.3644, 0, 0.7949], ["O", "4i", 0.2446, 0, 0.6554], ["O", "4i", 0.453, 0, 0.6777], ["O", "8j", 0.1274, 0.2598, 0.0648]], "relaxed_in": "r²SCAN", "before_relaxation": {"source": "a calculated one, made by putting other elements into a structure from the Materials Project or the Crystallography Open Database and relaxing it with the learned potential PET-OMat", "space_group": "C2/m", "cell": {"a": 12.405, "b": 5.257, "c": 7.022, "beta": 104.95}, "sites": [["Ba", "4i", 0.3284, 0, 0.2864], ["Pd", "2a", 0, 0, 0], ["P", "4i", 0.365, 0, 0.794], ["O", "4i", 0.2449, 0, 0.6579], ["O", "4i", 0.4524, 0, 0.676], ["O", "8j", 0.1266, 0.2597, 0.0665]]}}, "notes_on_the_results": {"notes": ["Through its 9 O, Ba shares edges with 5 Ba, 1 Pd and 4 P, and corners with 2 Ba, 2 Pd and 1 P. Through its 4 O, Pd shares edges with 2 Ba, and corners with 4 Ba and 4 P. Through its 4 O, P shares edges with 4 Ba, and corners with 1 Ba and 2 Pd.", "No moments survive from a start with parallel spins.", "The band gap is direct, at the zone-boundary point k = (0.5, 0.5, 0). Here k is in the reciprocal axes of the conventional cell."]}, "run_times": {"relaxation_and_ground_state": ["The learned potential PET-MAD, first guess at the structure, which DFT may not use (13 atoms): 17 s on 4 vCPUs (AMD EPYC).", "r²SCAN single point, 2 runs (13 atoms): 14 s (50 k-points, spin-polarised) and 22 s (192 k-points) on 4 vCPUs (AMD EPYC).", "r²SCAN relaxation (13 atoms, 50 k-points, 5 steps): 12 s on 16 vCPUs (AMD EPYC).", "r²SCAN single point with band energies (13 atoms, 48 k-points, bands at 89 k-points): 9 s on 16 vCPUs (AMD EPYC).", "r²SCAN single point with band energies (13 atoms, 48 k-points, bands at 24 k-points): 20 s on 4 vCPUs (AMD EPYC).", "Together these used 10 vCPU-minutes."]}}